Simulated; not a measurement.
{"formula": "ZrP2S6", "space_group": "P4_2/m", "property": "point defect", "of": {"defect": "As on S's site", "site": ["S", "4j", 0.1807, 0.8405, 0]}, "method": {"name": "r²SCAN supercell at one k-point, searched from several starting structures in PBEsol, corrected for its size, and set against HSE06's band edges", "program": "VASP 6.6.1, with our DFT code for the band edges and the permittivity, and pydefect 0.10.1 for the correction", "known_error": "Twenty-four acceptors' levels were 0.26 eV from measured ones on average, and mostly too deep; formation energies were 0.5 eV off for Schottky and Frenkel pairs, nearly all in halides, and a like calculation of neutral oxygen vacancies was 0.8 eV off."}, "notes": ["The remaining notes are on the crystal's structure and ground state.", "The gap in r²SCAN is typically 20 to 30% too narrow, by our tests."], "caution": "Some of these results are doubtful; see the notes after them.", "values": {"host_band_gap_eV": 2.5, "stable_charges": [2, 1, 0, -1], "transition_levels": [{"charges": "+2/+1", "above_valence_band_eV": 0.16, "below_conduction_band_eV": 2.34}, {"charges": "+1/0", "above_valence_band_eV": 1.24, "below_conduction_band_eV": 1.26}, {"charges": "0/-1", "above_valence_band_eV": 1.39, "below_conduction_band_eV": 1.11}], "formation_energy_with_fermi_level_at_valence_band_top_eV": {"+3": 0.13, "+2": 0.04, "+1": 0.2, "0": 1.44, "-1": 2.83}, "formation_energy_with_fermi_level_in_mid_gap_eV": 1.44, "growth_for_these_energies": {"favours_the_defect": "most", "chemical_potentials_from_elements_at_0_K_eV": {"As": 0.0, "S": -0.45}, "in_equilibrium_with": ["elemental As", "elemental P", "solid ZrS₂ from the Materials Project"]}, "unpaired_electrons": {"+2": 1, "+1": 0, "0": 1, "-1": 0}, "capture_of_a_carrier": {"charge_before": -1, "captures": "hole", "zero_phonon_line_eV": 1.39, "relaxation_energy_eV": 0.44, "mean_phonon_energy_meV": 30, "huang_rhys_factor": 14.5, "classical_barrier_to_nonradiative_capture_eV": 0.52, "emission_peak_if_radiative_eV": 0.96, "emission_width_at_300_K_eV": 0.37}}, "structure": {"cell": {"a": 6.8, "c": 9.548}, "sites": [["Zr", "2e", 0, 0, 0.25], ["P", "4j", 0.0554, 0.3431, 0], ["S", "4j", 0.1807, 0.8405, 0], ["S", "8k", 0.207, 0.3066, 0.1791]], "relaxed_in": "r²SCAN", "starting_structure": "a calculated one from the Materials Project"}, "ground_state": {"method": "r²SCAN", "program": "our DFT code", "energy_above_hull_meV_per_atom": 0, "magnetic_order": "none"}, "notes_on_the_results": {"notes": ["Charges from +3 to −1 were calculated, in a supercell of 54 atoms whose images lie 9.6 Å apart. There, at one mean-value k-point, away from Γ, VASP relaxed 16 defect structures with PBEsol, and then, with r²SCAN, the best at each charge that the defect held. A relaxation stops, often at its first step in the second functional, once it is predicted to gain under 4 meV more in the first or 8 meV in the second, and that gain is counted. One that runs out of steps may have up to 50 meV left. The size correction (after Kumagai and Oba) uses a static permittivity of 7.3 to 11.9 by axis. Of two sites it is on the one that is lowest at a charge of −1, by 0.38 eV in PBEsol. Its other charges were started only there, and on another site its levels may differ.", "Aligned by the mean electrostatic potential, HSE06's valence-band top lies 0.38 eV below r²SCAN's, and its conduction-band bottom 0.21 eV above r²SCAN's, whose gap is 1.92 eV with the supercell's settings. Unless it is said below, a deep level stays put while those edges move, so its depth changes by that edge's shift.", "At a charge of −1, it has 1 P at 2.19 Å, where S had 1 P at 2.03 Å. At a charge of 0, with one unpaired electron and 53% of the atoms' spin on one As, it has 1 P at 2.25 Å, where S had 1 P at 2.03 Å. At a charge of +1, it has 1 P at 2.34 Å and 1 S at 2.34 Å, where S had 1 P at 2.03 Å, and lies 1.1 Å off the site. At a charge of +2, with one unpaired electron and 64% of the atoms' spin on one As and one S, it has 1 S at 2.31 Å and 1 P at 2.44 Å, where S had 1 P at 2.03 Å, and lies 1.2 Å off the site.", "At a charge of +3 it or the atoms near it can rearrange, but the best such structure that was found misses being stable by 0.09 eV where it comes nearest: it has 2 S at 2.28 to 2.41 Å, where S had 1 P at 2.03 Å (of which 1 P is now 2.93 Å away), and lies 1.6 Å off the site.", "At a charge of −1 the defect can capture a hole from the valence-band top, which frees 1.39 eV. The atoms then move, by 2.8 amu^½ Å in mass-weighted distance, and give 0.44 eV to phonons, so the emission peaks at 0.96 eV. Of that relaxation, 0.10 eV is the correction for the cell's size, mostly for the ions' polarisation beyond it. The motion and its forces are only those within the cell. By the forces that set off that motion, the phonons' mean energy is 30 meV, and so the Huang–Rhys factor is 15. That makes the band 0.27 eV wide at half its height in the cold, and 0.37 eV at 300 K. The two states' parabolas cross 0.52 eV up, which is the classical barrier to capture without light. Any error in HSE06's gap passes into these energies. Stiff modes rule the phonons' mean energy, so the Huang–Rhys factor is a lower bound. In our tests in GaN, this method's emission peaks were 0.15 to 0.9 eV too low.", "That near the valence-band top, and at so high a charge, (+2/+1) may not lie in the gap at all, given the error of the correction for the cell's size.", "The level (+2/+1) lies inside r²SCAN's own valence band, and would leave the gap if it moved with that edge to HSE06's. The charge 0 is stable by only 0.08 eV, which is within this method's error, so it may not be stable at all. Only the nearest neighbours are listed, so longer bonds may be left out. HSE06 often makes so wide a gap too narrow, by a few tenths of an eV or, in the widest, by over 2 eV, so levels may lie further from one edge or both than is given, and one just inside the true gap may be missed. The edges' error also passes into the formation energies of charged states, and of those with a shallow or localised carrier.", "Another form of this crystal is 1 meV per atom lower, so this one may be unstable to a distortion that this supercell can't hold."]}, "run_times": {"this_property": ["Our DFT code, r²SCAN single point (18 atoms, 36 k-points): 9 s on 4 vCPUs (AMD EPYC).", "Our DFT code, HSE06 single point with band energies (18 atoms, 32 k-points, bands at 2 k-points): 99 s on 16 vCPUs (AMD EPYC).", "Our DFT code, r²SCAN single point with band energies (18 atoms, 54 k-points, bands at 4 k-points): 12 s on 4 vCPUs (AMD EPYC).", "Our DFT code, r²SCAN DFPT Γ-point phonons, permittivity and Born charges with their ground state (18 atoms, 36 k-points, further k-points of its own for the field's response): 63 s on 16 vCPUs (AMD EPYC).", "pydefect, finite-size charge corrections, 18 runs: 2 to 3 s each on 4 vCPUs, summing to 47 s.", "Its runs, timed or not, include those on the perfect crystal, and any on an element, but not those behind its hull of competing phases."]}}